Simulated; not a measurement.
{"formula": "Na3Si17", "space_group": "Fd-3m", "property": "sound speeds, the Debye temperature, and rough estimates of the thermal conductivity", "method": {"name": "Christoffel's equation for sound, starting from the crystal as relaxed in revPBE", "program": "dft", "in_general": "The elastic constants, from strained cells in the ground state's own method, give the speeds and the Debye temperature. Cahill's model gives the conductivity of a glass, and Slack's formula a rough one for the crystal, with no scattering calculated and the anharmonicity guessed from Poisson's ratio. In our test on 51 measured crystals, with r²SCAN's elastic constants, Slack's was typically off by a factor of 2.6, either way. The ground state's own program gives the stresses. Our own scripts fit the elastic constants to them, and apply the published formulas."}, "caution": "Some of these results are doubtful; see the notes after them.", "structure": {"origin_choice": 2, "cell": {"a": 14.854}, "sites": [["Na", "8a", 0.125, 0.125, 0.125], ["Na", "16d", 0.5, 0.5, 0.5], ["Si", "8b", 0.375, 0.375, 0.375], ["Si", "32e", 0.282, 0.282, 0.282], ["Si", "96g", 0.0674, 0.0674, 0.8712]], "relaxed_in": "revPBE", "starting_structure": "a measured one from the Crystallography Open Database"}, "values": {"longitudinal_sound_speed_of_a_polycrystal_in_km/s": null, "shear_sound_speed_of_a_polycrystal_in_km/s": null, "Debye_mean_of_the_sound_speeds_in_km/s": null, "highest_sound_speed_in_any_direction_in_km/s": null, "lowest_sound_speed_in_any_direction_in_km/s": null, "acoustic_impedance_of_a_polycrystal_in_MRayl": null, "Debye_temperature_from_the_elastic_constants_in_K": null, "least_lattice_thermal_conductivity_at_300_K_by_Cahill's_model_in_W/(m_K)": null, "lattice_thermal_conductivity_at_300_K_by_Slack's_formula_in_W/(m_K)": null}, "notes_on_the_results": {"notes": ["Sound, from the elastic constants by the DFT code's revPBE: there are no speeds to give.", "Stiffness: a strain of about 2% moves atoms by up to 0.46 Å, too far for the stresses to be taken as linear in it, so there are no reliable elastic constants. The crystal is very soft along that motion, or unstable. Atoms of the site Na1 move furthest, one of them roughly along b, under the strain ε₂ = +2%, ε₅ = −3%.", "A linear fit to the stresses all the same gives, in GPa, C₁₁ = 129, C₁₂ = 42.1, C₄₄ = 43.8 (atoms relaxed under strains of about 2%). Hill's mean of those gives a bulk modulus of 70.9 GPa and a shear modulus of 43.6 GPa. These numbers may be far off, and don't count as results."]}, "run_times": {"this_calculation": ["revPBE relaxation in a fixed cell for the elastic constants, 2 runs (40 atoms, 7×7×7 k-mesh): 1.9 min (7 steps) and 4.1 min (15 steps) on 16 vCPUs (AMD EPYC)."]}}